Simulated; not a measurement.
{"formula": "ZnS", "space_group": "P6_3mc", "property": "refractive index and optical absorption", "method": {"name": "r²SCAN by independent particles, moved to HSE06's gap, without excitons, local fields, phonons or spin–orbit coupling", "program": "dft", "known_error": "In our tests on 54 crystals with direct gaps over 1.2 eV, it missed the refractive index measured below the gap by 3% on average, while Abbe numbers were about a quarter too high, and absorption near the edge was often only half the measured."}, "notes": ["The onsets share the error of HSE06's gap. In our tests on 150 semiconductors to which it gave 1 to 4 eV, HSE06 missed the measured gap by 0.3 eV on average, and was up to about 1 eV too narrow in ionic ones.", "The remaining notes are on the crystal's structure and ground state.", "The gap in r²SCAN is typically 20 to 30% too narrow, by our tests."], "structure": {"cell": {"a": 3.811, "c": 49.799}, "sites": [["Zn", "2a", 0, 0, 0], ["Zn", "2a", 0, 0, 0.1252], ["Zn", "2a", 0, 0, 0.3126], ["Zn", "2b", "1/3", "2/3", 0.0626], ["Zn", "2b", "1/3", "2/3", 0.2501], ["Zn", "2b", "1/3", "2/3", 0.4375], ["Zn", "2b", "1/3", "2/3", 0.6876], ["Zn", "2b", "1/3", "2/3", 0.875], ["S", "2a", 0, 0, 0.0469], ["S", "2a", 0, 0, 0.172], ["S", "2a", 0, 0, 0.3594], ["S", "2b", "1/3", "2/3", 0.1095], ["S", "2b", "1/3", "2/3", 0.297], ["S", "2b", "1/3", "2/3", 0.4844], ["S", "2b", "1/3", "2/3", 0.7345], ["S", "2b", "1/3", "2/3", 0.9219]], "relaxed_in": "r²SCAN", "starting_structure": "a measured one from the Crystallography Open Database"}, "values": {"refractive_index_at_long_wavelengths": 2.28, "electronic_permittivity": 5.21, "refractive_index_at_589_nm": 2.37, "birefringence_at_long_wavelengths": 0.002, "birefringence_at_589_nm": 0.002, "abbe_number": 20, "onset_of_direct_absorption_at_1_per_μm_eV": 3.41, "onset_above_band_gap_eV": 0.02, "onset_of_direct_absorption_at_10_per_μm_eV": 4.58, "direct_absorption_at_589_nm_per_μm": 0, "efficiency_of_an_ideal_solar_cell_0.5_μm_thick_by_direct_absorption_percent": 1.6}, "measured": ["Measured on ZnS (cubic, F-43m): electronic permittivity 5.13.", "Measured on ZnS (phase not stated): electronic permittivity 5.1 (from n squared).", "Measured on ZnS (phase not stated): electronic permittivity 5.2.", "Measured on ZnS (phase not stated): refractive index 2.36 (at 600 nm).", "Measured on ZnS (phase not stated): refractive index 2.3 (approximate).", "Measured on ZnS (phase not stated): refractive index 2.356 (Ag-activated).", "Measured on ZnS (wurtzite, P63mc): size of the birefringence 0.004 (single crystal, at 1400 nm).", "Measured on ZnS (wurtzite, P63mc): size of the birefringence 0.02."], "ground_state": {"method": "r²SCAN", "program": "dft", "energy_above_hull_meV_per_atom": 0, "magnetic_order": "none"}, "notes_on_the_results": {"notes": ["Every transition is moved up by 0.67 eV, which makes the least direct gap 3.38 eV, as in HSE06. That is also its band gap.", "The transition across r²SCAN's least direct gap, at Γ, is allowed: its Kane energy 2|p|²/m is 11.08 eV, as a mean over polarisations. That is summed over the 3 transitions within about 0.03 eV of the lowest.", "The polarisations' onsets lie close together: their spread, from where one reaches 1 per μm to where all do, is 0.01 eV.", "Up to 10 eV, the mean ε₂, smoothed, has peaks of 17 at 7.1 eV and 8.9 at 8.9 eV."]}, "run_times": {"this_property": ["HSE06 single point with band energies (32 atoms, 36 k-points, bands at 1 k-point): 70 s on 32 vCPUs (AMD EPYC).", "r²SCAN single point with independent-particle optics, 2 runs (32 atoms, 64 k-points): 49 s (1 k-point for the optics, 57 empty bands) and 25 min (121 empty bands) on 4 vCPUs (AMD EPYC).", "Together these used 2.3 vCPU-hours."]}}